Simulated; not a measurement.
{"formula": "Pr3NbO4Cl6", "space_group": "P6_3/m", "property": "elastic stiffness", "method": {"name": "r²SCAN, from the stresses under small strains with the atoms relaxed, at 0 K", "program": "our DFT code", "known_error": "In our tests of r²SCAN on semiconductors and insulators without moments, the bulk modulus was typically 6% from the measured one (167 crystals), and the shear modulus 4%, mostly too high (57)."}, "notes": ["The remaining notes are on the crystal's structure and ground state.", "Pr is calculated as trivalent, with its 4f electrons held in the core, so their moment and levels are left out. Its PAW file is pslibrary's, regenerated with an added f projector that was set by agreement with VASP.", "Pr's filled 4f level can really lie above the anions' bands, and narrow the gap greatly.", "The gap in r²SCAN is usually too narrow, unless a real 4f level lies inside it."], "caution": "Some of these results are doubtful; see the notes after them.", "values": {"bulk_modulus_GPa": null, "shear_modulus_GPa": null, "young_modulus_GPa": null, "poisson_ratio": null, "elastically_stable": null, "elastic_constants_GPa": null, "density_g_per_cm3": 4.64}, "structure": {"cell": {"a": 12.829, "c": 3.978}, "sites": [["Pr", "6h", 0.3966, 0.115, 0.25], ["Nb", "2c", "1/3", "2/3", 0.25], ["O", "2d", "2/3", "1/3", 0.25], ["O", "6h", 0.2012, 0.6925, 0.25], ["Cl", "6h", 0.1018, 0.2479, 0.25], ["Cl", "6h", 0.4445, 0.3734, 0.25]], "relaxed_in": "r²SCAN", "starting_structure": "a calculated one from the Materials Project"}, "ground_state": {"method": "r²SCAN", "program": "our DFT code", "energy_above_hull_meV_per_atom": 9, "magnetic_order_without_4f_moments": "none"}, "notes_on_the_results": {"notes": ["Two cells with opposite strains lie on average 0.67 meV per atom lower than they would if their stress were linear in the strain, so the stresses give no reliable elastic constants. That happens where the structure is a shallow saddle at 0 K, so that a small strain of either sign tips its atoms off their places.", "A linear fit to the stresses all the same gives, in GPa, C₁₁ = 82.8, C₁₂ = 41.2, C₁₃ = 47.4, C₃₃ = 182, C₄₄ = 36.0 (atoms relaxed under strains of about 1%, x along a and y in the plane of a and b). Hill's mean of those gives a bulk modulus of 64.7 GPa and a shear modulus of 30.6 GPa. These numbers may be far off, and don't count as results."]}, "run_times": {"this_property": ["Our DFT code, r²SCAN relaxation in a fixed cell for the elastic constants, 5 runs (28 atoms, 72 k-points): from 12 s (1 step) to 98 s (10 steps) on 16 vCPUs (AMD EPYC), summing to 3.9 min."]}}